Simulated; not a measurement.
{"formula": "Pb3Bi(PO4)3", "space_group": "Cc", "property": "relaxed structure and ground state", "method": {"name": "r²SCAN0", "program": "dft", "in_general": "The crystal is relaxed with density functional theory in a plane-wave PAW code, using r²SCAN0, a hybrid of r²SCAN with a quarter of exact exchange, with spin. DFT starts from a learned potential's guess (PET-MAD or PET-OMat) where that lies near the starting structure, and from the starting structure too where the guess goes far. A few collinear magnetic orders are tried wherever a moment survives, and the relaxation keeps the starting symmetry unless such an order lowers it. All this is at 0 K, for perfectly ordered crystals, without zero-point energy, spin–orbit coupling, a Hubbard U or long-range dispersion forces. Here r²SCAN relaxes each crystal first and searches its magnetic orders. r²SCAN0 then relaxes it again on a coarser k-mesh, and its energy is corrected to the usual mesh by the change that r²SCAN shows between the two. In HSE06, where we tested it, that leaves an error of about 2 meV per atom in an insulator, and up to 20 in a metal. Where both functionals give a crystal no moments and a gap of over 0.15 eV, and r²SCAN shows that the coarser mesh displaces its structure, that is corrected in the same way.", "caveats": ["Spin–orbit coupling, which is left out, may narrow this gap. In our tests on 266 insulators with bismuth, pooled over methods from PBE and r²SCAN to hybrids and G₀W₀, it took 0.45 eV off the gap in the median, and up to 1.7.", "The real crystal is cubic, with Pb and Bi mixed on one site. This is an ordered model of it."]}, "structure": {"cell": {"a": 10.392, "b": 14.671, "c": 8.985, "beta": 125.27}, "sites": [["Pb", "4a", 0, 0.0045, 0], ["Pb", "4a", 0.0835, 0.4269, 0.8567], ["Pb", "4a", 0.1049, 0.2523, 0.1978], ["Bi", "4a", 0.3343, 0.1664, 0.8515], ["P", "4a", 0.2507, 0.3702, 0.604], ["P", "4a", 0.3142, 0.0617, 0.4792], ["P", "4a", 0.4456, 0.3098, 0.2214], ["O", "4a", 0.0445, 0.1245, 0.6919], ["O", "4a", 0.0793, 0.3462, 0.4444], ["O", "4a", 0.1585, 0.0767, 0.2959], ["O", "4a", 0.2556, 0.4033, 0.7678], ["O", "4a", 0.27, 0.3322, 0.0935], ["O", "4a", 0.2899, 0.0735, 0.6324], ["O", "4a", 0.3062, 0.4454, 0.5364], ["O", "4a", 0.3509, 0.2838, 0.6541], ["O", "4a", 0.3722, 0.0372, -0.0048], ["O", "4a", 0.4406, 0.1265, 0.5077], ["O", "4a", 0.4718, 0.2123, 0.181], ["O", "4a", 0.4978, 0.3187, 0.4183]], "relaxed_in": "r²SCAN0", "starting_structure": "a calculated one from the Materials Project", "before_relaxation": {"space_group": "Cc", "cell": {"a": 10.587, "b": 14.959, "c": 9.133, "beta": 125.32}, "sites": [["Pb", "4a", 0, 0.0028, 0], ["Pb", "4a", 0.0849, 0.427, 0.8633], ["Pb", "4a", 0.1113, 0.2498, 0.2033], ["Bi", "4a", 0.339, 0.1659, 0.8565], ["P", "4a", 0.2539, 0.3718, 0.611], ["P", "4a", 0.3186, 0.0629, 0.4808], ["P", "4a", 0.4476, 0.31, 0.2259], ["O", "4a", 0.0512, 0.1249, 0.7032], ["O", "4a", 0.0855, 0.3457, 0.4472], ["O", "4a", 0.168, 0.0782, 0.293], ["O", "4a", 0.2547, 0.4061, 0.771], ["O", "4a", 0.2728, 0.3321, 0.095], ["O", "4a", 0.2838, 0.076, 0.6251], ["O", "4a", 0.3099, 0.4476, 0.5456], ["O", "4a", 0.3568, 0.2863, 0.668], ["O", "4a", 0.3775, 0.0361, 0.0036], ["O", "4a", 0.448, 0.1262, 0.515], ["O", "4a", 0.4724, 0.2127, 0.1838], ["O", "4a", 0.4931, 0.3193, 0.42]]}}, "values": {"volume_Å3_per_atom": 14.72, "density_g_per_cm3": 6.62, "formation_energy_eV_per_atom": -2.094, "band_gap_eV": 6.22, "least_direct_gap_eV": 6.26, "magnetic_order": "none"}, "notes_on_the_results": {"notes": ["Relaxed Pb₃Bi(PO₄)₃: space group Cc, 38 atoms in the primitive cell, 14.72 Å³ per atom, 6.62 g/cm³", "Neighbours: Pb1, Pb2 and Pb3 have 6 O at 2.32 to 2.77 Å [more O from 3.31 Å]. Bi has 6 O (3 at 2.18 to 2.21 and 3 at 2.52 to 2.55 Å). P1, P2 and P3 have 4 O at 1.52 to 1.55 Å. O1, O8 and O11 have 1 P at 1.53 to 1.54 Å, 1 Pb at 2.42 to 2.49 Å and 1 Bi at 2.52 to 2.55 Å. O2, O6 and O9 have 1 P at 1.55 Å, 1 Bi at 2.18 to 2.21 Å (P–O–Bi 143 to 147°) and 1 Pb at 2.72 to 2.77 Å. O3, O4 and O10 have 1 P at 1.52 Å and 2 Pb at 2.37 to 2.68 Å. O5, O7 and O12 have 1 P at 1.52 to 1.53 Å and 2 Pb (1 at 2.32 to 2.34 and 1 at 2.66 to 2.69 Å). The shortest Pb–Pb distance is 3.90 Å and Pb–Bi 3.95 Å.", "Formation energy: −2.094 eV per atom, from fcc Pb (space group Fm-3m), rhombohedral Bi (space group R-3m), black P (space group Cmce; measured enthalpies usually start from red P or else from white P, which lies higher) and O₂ molecules.", "Magnetism: no moments.", "r²SCAN had relaxed the crystal to 14.87 Å³ per atom.", "Band gap (r²SCAN0): 6.22 eV, indirect, from the zone-boundary point k = (1, 0, −0.5) to a point near k = (0.06, 0.58, 0.26). At their nearest, the two edges' k-points lie 0.25 Å⁻¹ apart. The least direct gap is 6.26 eV, at a point near k = (0.93, 0, −0.53). Spin–orbit coupling, which is left out, may narrow this gap. In our tests on 266 insulators with bismuth, pooled over methods from PBE and r²SCAN to hybrids and G₀W₀, it took 0.45 eV off the gap in the median, and up to 1.7. On this structure r²SCAN's gap is 4.39 eV, and its least direct gap is 4.43 eV. Here k is in the reciprocal axes of the conventional cell."]}, "run_times": {"this_calculation": ["The learned potential PET-MAD, first guess at the structure, which DFT may not use (38 atoms): 12 s on 4 vCPUs (Intel Xeon).", "r²SCAN single point, 3 runs (38 atoms): from 20 s (4×4×4 k-mesh) to 50 s (72 k-points) on 16 vCPUs, summing to 1.7 min.", "r²SCAN single point (38 atoms, 8 k-points): 12 s on 4 vCPUs (AMD EPYC).", "r²SCAN relaxation (38 atoms, 3×3×3 k-mesh, 5 steps): 31 s on 16 vCPUs (AMD EPYC).", "r²SCAN0 relaxation (38 atoms, 8 k-points, 8 steps): 5.3 min on 16 vCPUs (AMD EPYC).", "r²SCAN single point with band energies, 3 runs (38 atoms, 3×3×3 k-mesh): from 31 s (bands at 20 k-points) to 62 s (bands at 49 k-points) on 16 vCPUs, summing to 2.1 min.", "r²SCAN0 single point with band energies (38 atoms, 16 k-points, bands at 2 k-points): 51 s on 32 vCPUs (AMD EPYC).", "Together these used 3.0 vCPU-hours."]}}